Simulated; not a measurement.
{"fragment": "SiHCl2", "formula": "SiHCl2", "covered_by": "acac*, 4 in the cell, or 2.6 a nm²", "abbreviations": {"acac": "acetylacetonate, C5H7O2"}, "face": "CoSi(100)", "about": "Part of a network of reactions for the thermal atomic layer deposition of CoSi on itself. The slab was cut from the crystal at rev-vdW-DF2's lattice (a = 4.419 Å), and is 7.5 Å thick, with its lowest 50% of atoms held and Co and Si outermost. In rev-vdW-DF2 it had the lowest surface energy, by only 1 to 3%, of 29 endings of 6 low-index faces that aren't polar, each in its smallest cell, at chemical potentials midway between those of the film's equilibria with its two neighbouring solids. In rev-vdW-DF2's tests of this slab with Cl, CO and an adatom, a finer k-mesh than the energies' moved an energy of adsorption by up to 0.008 eV (0.5%), a wider cell (where the site was the same) by 0.005 eV (0.3%), and more held layers by 0.01 eV (0.7%), where the percentages are of those energies' mean size. The clean slab has no moment in rev-vdW-DF2, but r²SCAN+rVV10 has a magnetic state that is 20 meV an atom lower, which isn't used.", "method": "Plane-wave PAW DFT in our DFT code. rev-vdW-DF2 made the structures and vibrations, from starts that learned potentials proposed, and r²SCAN+rVV10, optB88-vdW and RPBE are single points on those structures. optB88-vdW is close kin to rev-vdW-DF2, so their agreement shows little. RPBE has no dispersion, so it binds large fragments too weakly, to the slab and to each other. A star marks what is adsorbed. Energies are electronic, with no zero-point energy unless they say so. PET-MAD ran with D3 dispersion. The slab is Co64Si64, with its lowest 64 atoms held, in a cell of 1.56 nm² by 25 Å, with a dipole correction. Its k-mesh is 2×2 shifted for structures and 2×2 shifted for energies, which are extrapolated from a Gaussian smearing of 0.2 eV. Each energy had a search for lower electronic states. rev-vdW-DF2's also tested for a magnet, and the other methods have spin only where it found one. In a bond or a structure the slab's atoms are marked (s) and the layer's (l), and z is from the slab's highest atom under the layer alone. Atoms count as bonded within 1.22 times the sum of their covalent radii plus 0.1 Å, and hollows of different stacking aren't told apart. Wavenumbers are with the slab held still, so by the reduced mass the stretch of a bond to one of its atoms is too low, by up to about half where that atom is much the lighter. The layer is held still too, so the stretch of a heavy atom's bond to one of its light atoms can be several times too low. The layer's copies are spectators, and whatever the equation names is added to them. Every structure has that same count, which stay whole on the slab but are arranged anew, and its energy is taken against the layer alone, as its own search arranged it, which needn't be the lowest way. What is added can squeeze the spectators into the rest of a small cell, which can cost more than on a wide face at this coverage. Only a metal atom that is added, bare or in a complex, may bond to spectators, and not if one of its ligands is their like. Any other bond to one counts as another species, and so as another step. Whether such a layer would form, or last at a process's temperature, isn't tested here.", "the_layer_alone_in_rev-vdW-DF2": {"copies_by_their_bonds": {"C to 1 Co (×3); O to 1 Si (×2)": 1, "C to 1 Co (×2); O to 1 Si (×2)": 1, "C to 1 Co; C to 1 Co and 1 Si; O to 1 Si (×2)": 1, "O to 1 Co; O to 1 Si": 1}}, "known_errors": ["Against 9 binding energies of H, O and small molecules on Ru, Rh and Ir, derived from measurements, the mean absolute error was 0.33 eV (29% of the mean size) in rev-vdW-DF2, 0.49 (43%) in r²SCAN+rVV10, 0.33 (29%) in optB88-vdW and 0.29 (25%) in RPBE. In rev-vdW-DF2, all of them were too strong. RPBE's error is mostly that of NH₃ and two alkanes, which it binds too weakly or not at all. In rev-vdW-DF2, 7 differences between them of over 0.2 eV (0.61 on average) were 25% off, and 100% had the right sign. So rev-vdW-DF2 missed our pass mark (0.2 eV and 25%, with differences under 50% off and 85% right in sign). Trends between faces are barely tested. No measured case had a halogen, a precursor or a large ligand, or was on Mo or a compound.", "That check is of clean faces. Among spectators only two values were checked, water's binding among O on Ru and CO's barrier to burning among O on Rh (with 0.44 of a layer, against the measured 0.5), and the mean absolute error was 0.18 eV (20% of the mean size) in rev-vdW-DF2, 0.33 (37%) in r²SCAN+rVV10, 0.18 (21%) in optB88-vdW and 0.27 (30%) in RPBE. These are too few for a pass.", "A lower arrangement may exist. A fragment that is no step's reactant has seldom had such a start.", "Of 161 random states and tops on covered faces, a search twice as long from another seed found one lower by over 0.1 eV for 29 (18%), by 1.12 eV at most, and only a higher one for 25. It found one for 1 of the 2 that had none.", "In 14 random cases with no spin in the narrower cells, VASP's r²SCAN+rVV10 gave the saddles' heights over their two ends within 0.008 eV of this program's on average (1.0% of their mean size), and 0.04 eV at worst."], "search": "The learned potential PET-MAD relaxed 72 starts, and then 48 changes to the lowest. Some were set aside, as it bonded to a spectator (7 starts); it broke up (6 starts); a spectator broke up (2 starts); two spectators came within bonding distance (1 start). Another learned potential relaxed the lowest again. DFT relaxed 2 of the proposed structures.", "reaction": "2 HCl(g) + SiH4(g) → SiHCl2* + 2.5 H2(g)", "its_energy_eV": {"covered": {"rev-vdW-DF2": -2.61, "r²SCAN+rVV10": -2.75, "optB88-vdW": -2.91, "RPBE": -1.61, "range": "1.30 eV, 53% of their mean size (0.30 eV without RPBE)", "signs": "agree"}, "clean": {"rev-vdW-DF2": -3.11, "r²SCAN+rVV10": -3.41, "optB88-vdW": -2.99, "RPBE": -2.01}}, "rise_from_the_clean_face_eV": {"rev-vdW-DF2": 0.5, "r²SCAN+rVV10": 0.66, "optB88-vdW": 0.08, "RPBE": 0.4, "range": "0.58 eV, 141% of their mean size (0.58 eV without RPBE)", "signs": "agree"}, "in_rev-vdW-DF2": {"bonded": "Si to 1 Co", "bonded_on_the_clean_face": "Si to 2 Co and 3 Si; H to 1 Co; Cl to 1 Co", "bonds_to_the_slab_Å": {"Si2–Co(s)": [2.23]}, "own_bonds_Å": {"Cl1–Si2": 2.12, "Si2–H3": 1.49, "Si2–Cl4": 2.15}, "bader_charge_e": -0.2, "bader_charges_e": {"Cl1": -0.75, "Si2": 1.94, "H3": -0.64, "Cl4": -0.75}, "work_function_eV": {"the_layer_alone": 3.63, "with_it": 3.99}, "wavenumbers_cm-1": "54 67 84 111 124 200 282 417 460 746 790 2144", "to_the_nearest_spectators_Å": ["H3–O(l) 2.42", "Si2–O(l) 3.19", "Cl1–C(l) 3.19"], "structure_Å": "Cl1 0.00 0.00 3.50; Si2 1.09 1.08 2.03; H3 2.47 0.74 2.52; Cl4 0.95 3.09 2.79; Co(s) 0.68 0.78 -0.13; O(l) 4.66 1.38 1.71; O(l) -1.98 1.84 1.63; C(l) -2.15 -2.29 2.95"}, "notes": ["Some of the clean face's values are from a cell of another width."], "run_times": ["a search for a fragment's layers with the learned potential PET-MAD (268 atoms): 9,609 s on 16 vCPUs (AMD EPYC).", "anneals by molecular dynamics, and relaxations with a learned potential, and not DFT (184 atoms): 136 s on one shared H100.", "relaxations with a learned potential, and not DFT, 2 runs (184 to 188 atoms): 2 s each on one shared H100.", "rev-vdW-DF2 relaxation of a slab in our DFT code, 6 runs (184 to 188 atoms): 216 to 984 s each on 16 vCPUs (AMD EPYC, Intel Xeon).", "rev-vdW-DF2 single point on a slab in our DFT code, with a search for lower electronic states, 4 runs (184 to 188 atoms): 63 to 2,833 s each on 16 vCPUs (AMD EPYC).", "a search for a fragment's poses with the learned potential PET-MAD (132 atoms): 675 s on 16 vCPUs (AMD EPYC).", "a search for a fragment's poses among spectators with the learned potential PET-MAD (188 atoms): 2,168 s on 16 vCPUs (Intel Xeon).", "r²SCAN+rVV10 single point on a slab in our DFT code, with a search for lower electronic states, 2 runs (184 to 188 atoms): 225 to 632 s each on 16 vCPUs (AMD EPYC, Intel Xeon).", "optB88-vdW single point on a slab in our DFT code, with a search for lower electronic states, 2 runs (184 to 188 atoms): 78 s each on 16 vCPUs (AMD EPYC).", "RPBE single point on a slab in our DFT code, with a search for lower electronic states, 2 runs (184 to 188 atoms): 87 to 103 s each on 16 vCPUs (Intel Xeon).", "rev-vdW-DF2 force constants of an adsorbate by finite differences in our DFT code (188 atoms): 838 s on 16 vCPUs (AMD EPYC)."]}